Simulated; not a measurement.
{"formula": "LiSr2YTe4", "space_group": "P2/m", "property": "spin–orbit splittings at the band edges", "method": {"name": "r²SCAN with spin–orbit coupling", "program": "dft", "known_error": "In our tests on 11 semiconductors with no atom heavier than tellurium, r²SCAN's split-off energies were typically 5% under the measured ones (in Carrier and Wei, arXiv:cond-mat/0403409), while its gaps are usually too narrow, and its spin splittings have had only one test against measurement (Sakano et al., arXiv:1205.3005)."}, "notes": ["The bands, and so the gap, were made self-consistent with spin–orbit coupling, with no atom moved.", "The crystal has an inversion, which with time reversal keeps every level twofold, so no band's spins are split.", "The remaining notes are on the crystal's structure and ground state.", "Without spin–orbit coupling, a narrow gap in r²SCAN+rVV10 of a compound of Sb, Te, Hg or Tl can be too wide as well as too narrow.", "With spin–orbit coupling a gap in r²SCAN+rVV10 is usually too narrow, so it needn't be nearer the real one than the gap without."], "structure": {"cell": {"a": 7.812, "b": 4.53, "c": 7.806, "beta": 108.91}, "sites": [["Li", "1a", 0, 0, 0], ["Sr", "1e", 0.5, 0.5, 0], ["Sr", "1g", 0.5, 0, 0.5], ["Y", "1f", 0, 0.5, 0.5], ["Te", "2m", 0.227, 0, 0.7438], ["Te", "2n", 0.2282, 0.5, 0.2461]], "relaxed_in": "r²SCAN+rVV10", "starting_structure": "a calculated one from the Alexandria database"}, "values": {"r²SCAN_gap_without_the_coupling_eV": 1.2, "r²SCAN_gap_with_the_coupling_eV": 0.93, "valence_top_at": "Γ", "conduction_bottom_at": "Γ", "valence_spin_splitting_meV": 0, "valence_spin_splitting_coefficient_α_eV_Å": 0, "conduction_spin_splitting_meV": 0, "conduction_spin_splitting_coefficient_α_eV_Å": 0}, "ground_state": {"method": "r²SCAN+rVV10", "program": "dft", "energy_above_hull_meV_per_atom": 47, "magnetic_order": "none"}, "notes_on_the_results": {"notes": ["Without the coupling, the valence edge at Γ has three levels within 98 meV. With it, the second pair of levels there lies 59 meV lower than the first, and the third 864 meV lower. The closest fit to one threefold level has a split-off energy of 831 meV. That doesn't count as a value, since without the coupling another level lies 675 meV lower, and the coupling here may be strong enough to mingle the two.", "Without the coupling, the conduction edge isn't a threefold level that lies clear of the other bands, so it gets no split-off energy."]}, "run_times": {"this_property": ["r²SCAN single point, 2 runs (8 atoms): 11 s (32 k-points) and 26 s (128 k-points) on 4 vCPUs (Intel Xeon).", "r²SCAN single point with band energies, 2 runs (8 atoms, 32 k-points): 12 s (bands at 5 k-points) and 35 s (bands at 94 k-points) on 4 vCPUs (Intel Xeon).", "r²SCAN+SOC single point with band energies (8 atoms, 32 k-points, with a search for the band edges over many further k-points): 12 s on 16 vCPUs (Intel Xeon).", "Together these used 8.8 vCPU-minutes."]}}